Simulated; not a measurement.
{"formula": "Ca3Ag2Au2", "space_group": "Cmmm", "property": "electric field gradients and quadrupole couplings", "method": {"name": "r²SCAN", "program": "dft", "known_error": "These runs use's own PAW data, which differ from the ground state's."}, "notes": ["The gradients are for atoms at rest. Vzz is the tensor's principal value of largest size. A coupling is the size of eQVzz/h, for the isotope's tabulated quadrupole moment Q (Stone, IAEA, INDC(NDS)-0833, 2021). A site's number counts its element's sites in the structure's order.", "Spin–orbit coupling is left out, which can move the gradients at and beside Au. In our tests it moved some heavy elements' by next to nothing, and Bi's in Bi₂Se₃ by over half."], "caution": "Some of these results are doubtful; see the notes after them.", "structure": {"cell": {"a": 4.281, "b": 21.05, "c": 3.793}, "sites": [["Ca", "2a", 0, 0, 0], ["Ca", "4i", 0, 0.1682, 0], ["Ag", "4j", 0, 0.4285, 0.5], ["Au", "4j", 0, 0.2939, 0.5]], "relaxed_in": "r²SCAN", "starting_structure": "a calculated one from the Alexandria database"}, "values": {"sites": {"Ca1": {"Vzz_1e21_V_per_m2": 2.64, "asymmetry": 0.03, "isotope": "43Ca", "quadrupole_coupling_size_MHz": 2.61, "highest_NQR_line_MHz": 0.558}, "Ca2": {"Vzz_1e21_V_per_m2": 2.25, "asymmetry": 0.08, "isotope": "43Ca", "quadrupole_coupling_size_MHz": 2.22, "highest_NQR_line_MHz": 0.475}, "Ag": {"Vzz_1e21_V_per_m2": -9.61, "asymmetry": 0.19}, "Au": {"Vzz_1e21_V_per_m2": 25.9, "asymmetry": 0.77, "Vzz_axis": "along c", "isotope": "197Au", "quadrupole_coupling_size_MHz": 342, "highest_NQR_line_MHz": 187}}}, "ground_state": {"method": "r²SCAN", "program": "dft", "energy_above_hull_meV_per_atom": 96, "magnetic_order": "none"}, "notes_on_the_results": {"notes": ["By Löwdin's projections in the DFT code, Au's d orbitals hold 9.71 electrons, and dxy + dx²−y² − (dxz + dyz)/2 − dz² is −0.01, with z along the axis of Vzz. These counts move charge from anions to cations, so they compare only between sites with like neighbours, and to about 0.03 electron. A positive imbalance makes Vzz more positive, but uneven p orbitals, which aren't counted, often outweigh it.", "The gradient at Au is less sure than the known error says. Those of linear gold(I) were 11 to 38% too small, and those of square-planar gold(III) up to 1.9 mm/s off, most of all where the measured one is near zero.", "At Ca1, Ca2 and Ag, a coarser mesh of k-points may change the gradient by up to a quarter, or by 0.04 × 10²¹ V/m² where it is small."]}, "run_times": {"this_property": ["r²SCAN single point with electric field gradients (7 atoms, 2,340 k-points): 89 s on 4 vCPUs (Intel Xeon).", "r²SCAN single point with electric field gradients on a coarser k-mesh as a check (7 atoms, 1,080 k-points): 96 s on 4 vCPUs (Intel Xeon).", "r²SCAN single point (7 atoms, 528 k-points): 14 s on 4 vCPUs (AMD EPYC).", "Together these used 13 vCPU-minutes."]}}